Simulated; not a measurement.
{"material": "TiGa₃ on Si(110)", "family": "metallic compounds on silicon and germanium", "design": {"semiconductor": "Si", "face": "(110)", "contact": "TiGa3"}, "name": "TiGa₃ on Si(110)", "semiconductor": "Si", "semiconductor_face": "(110)", "contact": "TiGa3", "contact_structure": "relaxed from COD 1533859", "contact_space_group": "I4/mmm", "spin": "none, so any magnetic order is left out", "terminating_element": null, "segregated_element": null, "method": "Periodic cells of alternating semiconductor and contact, each with two interfaces and its own orientation of the contact, which takes the strain. The learned potential PET-MAD chose each cell's endings and arrangement. Our DFT code then relaxed all but the semiconductor's middle in r²SCAN (PAW, 480 eV). A barrier joins r²SCAN's Fermi level to the bulk's HSE06 band edges through the electrostatic potential in that middle, with spin–orbit coupling in the valence edge. It and the interface energy are means of the cell's two interfaces. The interface energy is against the bulk semiconductor and the strained contact, whose strain energy is the learned potential's, at the chemical potentials given, which are in the middle of any range that is left free, and against the pure element for any added atoms. That with no reservoir has each cell at the potentials that favour it least, of those that the two crystals allow. A relaxation has settled once its forces are under 0.12 eV/Å and the next step promises under 0.03 eV, or once they are under 0.35 eV/Å and two steps have gained under 0.03 eV.", "check_against_measurements": {"summary": "This method failed its comparison with measurements on such contacts. Against published barriers of 12 compound contacts on Si and Ge, half of them sputtered nitrides and most with one reading, it was 0.30 eV off (root mean square). The difference between two contacts was 0.36 eV off, which is worse than the 0.26 eV of predicting none, and had the right sign in only 7 of 18 pairs that differ by 0.2 eV or more. Three of the nitrides, including the worst miss, had an amorphous layer at the interface, which the calculation lacks, but it fails without them too. SiGe and interface energies are unchecked. So these values are this method's, and aren't known to be a real contact's.", "properties": {}}, "notes": ["every interface is clean and at 0 K; the search lets the outer 3 to 4 Å of each crystal mix, which for a reactive metal can take up most or all of the contact, as that may be only 11 Å thick", "the search is short and can miss the lowest arrangement, and the barriers have no image lowering or band bending", "the k-mesh is shifted to leave out the zone's centre, so states at a band's very edge aren't sampled; a negative barrier means that the Fermi level lies in the band, and its size is rough", "VASP supplied the band edges' small steps from the k-mesh to the true extrema, and the spin–orbit shift"], "electron_barrier_eV": 0.47, "hole_barrier_eV": 0.65, "hse06_band_gap_eV": 1.12, "interface_energy_J_per_m2": 1.06, "interface_energy_with_no_reservoir_J_per_m2": 1.2, "values_are": "means over the cells", "cells_without_a_result": 0, "barrier_standard_error_eV": 0.07, "barrier_standard_error_is": "from the 0.14 eV by which such a contact's cells usually scatter", "chemical_potentials_against_the_elements_eV": {"Si": 0.0, "Ti": -0.8, "Ga": -0.27}, "cells": [{"contact_face": "(112)", "contact_strains_percent": [2.3, 0.3], "area_angstrom2": 83.7, "formula": "Ga53Si105Ti18", "electron_barrier_eV": 0.42, "hole_barrier_eV": 0.7, "interface_energy_J_per_m2": 0.97, "k_mesh": [6, 2, 1], "largest_force_eV_per_angstrom": 0.096, "relaxation_settled": true, "thickest_mixed_layer_angstrom": 0.7, "contact_atoms": 71, "contact_atoms_over_3.6_angstrom_from_the_semiconductors": 44, "structure_from_the_learned_potential": {"lattice_angstrom": [[0.0, 5.44, 0.0], [-15.386, 0.0, 0.0], [4.729, -2.667, 38.738]], "species": ["Ga", "Ga", "Ga", "Ga", "Ga", "Ga", "Ga", "Ga", "Ga", "Ti", "Ti", "Ti", "Si", "Ga", "Ga", "Ga", "Ti", "Ti", "Ga", "Ga", "Ti", "Ga", "Ga", "Ga", "Si", "Si", "Si", "Si", "Si", "Si", "Si", "Si", "Si", "Si", "Si", "Si", "Si", "Si", "Si", "Si", "Si", "Si", "Si", "Si", "Si", "Si", "Si", "Si", "Si", "Si", "Si", "Si", "Si", "Si", "Si", "Si", "Si", "Si", "Si", "Si", "Si", "Si", "Si", "Si", "Si", "Si", "Si", "Si", "Si", "Si", "Si", "Si", "Si", "Si", "Si", "Si", "Si", "Si", "Si", "Si", "Si", "Si", "Si", "Si", "Si", "Si", "Si", "Si", "Si", "Si", "Si", "Si", "Si", "Si", "Si", "Si", "Si", "Si", "Si", "Si", "Si", "Si", "Si", "Si", "Si", "Si", "Si", "Si", "Si", "Si", "Si", "Si", "Si", "Si", "Si", "Si", "Si", "Si", "Si", "Si", "Si", "Si", "Si", "Si", "Si", "Si", "Si", "Si", "Ga", "Ga", "Ga", "Ti", "Ti", "Ga", "Ga", "Ga", "Ga", "Ga", "Ti", "Ga", "Ti", "Ti", "Ti", "Ga", "Ga", "Ga", "Ga", "Ga", "Ga", "Ga", "Ga", "Ga", "Ga", "Ga", "Ga", "Ga", "Ga", "Ga", "Ga", "Ga", "Ga", "Ti", "Ti", "Ti", "Ga", "Ga", "Ga", "Ga", "Ga", "Ga", "Ga", "Ga", "Ga", "Ti", "Ti", "Ti"], "cartesian_positions_angstrom": [[-0.728, 3.248, -16.141], [-3.336, 4.675, -16.12], [-3.295, 1.948, -16.09], [-13.585, 1.996, -15.986], [-8.456, 2.011, -15.927], [-13.613, 4.728, -15.98], [-11.022, 3.45, -15.953], [-5.871, 3.276, -15.968], [-8.417, 4.737, -15.946], [-0.731, 0.544, -15.982], [-5.798, 0.558, -15.892], [-10.984, 0.725, -15.85], [-1.887, 4.605, -14.124], [-1.909, 1.784, -13.838], [-12.268, 2.091, -13.749], [-7.006, 4.748, -13.754], [-4.308, 3.24, -13.816], [-14.896, 3.237, -13.817], [-6.899, 1.982, -13.726], [-12.186, 4.84, -13.736], [-9.621, 3.564, -13.705], [-4.285, 0.511, -13.461], [-9.531, 0.834, -13.412], [-14.773, 0.513, -13.442], [-1.912, 2.827, -11.628], [-13.395, 2.72, -11.564], [-5.812, 2.656, -11.545], [-7.726, 4.043, -11.519], [-11.473, 4.096, -11.506], [-15.329, 4.204, -11.528], [-3.936, 4.164, -11.508], [-9.624, 2.6, -11.432], [-1.918, 1.404, -9.704], [-13.445, 1.366, -9.645], [-7.697, 5.43, -9.614], [-5.767, 1.334, -9.62], [-11.518, 5.455, -9.596], [-15.371, 0.049, -9.6], [-3.836, 0.03, -9.591], [-9.6, 1.337, -9.506], [-1.915, 2.718, -7.727], [-13.46, 2.726, -7.712], [-5.762, 2.717, -7.704], [-7.677, 4.08, -7.684], [-11.542, 4.086, -7.681], [0.002, 4.084, -7.699], [-3.833, 4.074, -7.69], [-9.61, 2.748, -7.639], [-13.466, 1.366, -5.778], [-9.612, 1.352, -5.752], [-5.759, 1.362, -5.772], [-1.918, 1.364, -5.784], [-11.545, 0.009, -5.762], [-7.682, 0.007, -5.765], [-3.839, 0.001, -5.77], [0.0, 0.002, -5.771], [-11.539, 4.08, -3.846], [-7.693, 4.08, -3.846], [-3.846, 4.08, -3.846], [0.0, 4.08, -3.846], [-9.616, 2.72, -3.846], [-5.77, 2.72, -3.846], [-1.923, 2.72, -3.846], [-13.462, 2.72, -3.846], [-9.616, 1.36, -1.923], [-5.77, 1.36, -1.923], [-1.923, 1.36, -1.923], [-13.462, 1.36, -1.923], [-7.693, 0.0, -1.923], [-3.846, 0.0, -1.923], [0.0, 0.0, -1.923], [-11.539, 0.0, -1.923], [-7.693, 4.08, 0.0], [-3.846, 4.08, 0.0], [0.0, 4.08, 0.0], [-11.539, 4.08, 0.0], [-5.77, 2.72, 0.0], [-1.923, 2.72, 0.0], [-13.462, 2.72, 0.0], [-9.616, 2.72, 0.0], [-5.77, 1.36, 1.923], [-1.923, 1.36, 1.923], [-13.462, 1.36, 1.923], [-9.616, 1.36, 1.923], [-3.846, 0.0, 1.923], [0.0, 0.0, 1.923], [-11.539, 0.0, 1.923], [-7.693, 0.0, 1.923], [-3.846, 4.08, 3.846], [0.0, 4.08, 3.846], [-11.539, 4.08, 3.846], [-7.693, 4.08, 3.846], [-1.923, 2.72, 3.846], [-13.462, 2.72, 3.846], [-9.616, 2.72, 3.846], [-5.77, 2.72, 3.846], [-1.935, 1.351, 5.754], [-13.464, 1.353, 5.762], [-9.608, 1.355, 5.772], [-5.781, 1.364, 5.785], [-0.005, 0.006, 5.759], [-11.536, 0.003, 5.759], [-7.693, -0.012, 5.791], [-3.864, -0.0, 5.774], [-1.937, 2.74, 7.647], [-11.54, 4.056, 7.656], [-15.387, 4.076, 7.67], [-13.472, 2.718, 7.681], [-3.868, 4.077, 7.703], [-9.612, 2.708, 7.706], [-7.697, 4.075, 7.738], [-5.78, 2.702, 7.736], [-1.931, 1.322, 9.512], [-11.565, 0.029, 9.529], [-15.397, 0.009, 9.578], [-13.476, 1.357, 9.602], [-3.842, 5.418, 9.646], [-5.782, 1.322, 9.67], [-9.638, 1.357, 9.642], [-7.706, -0.002, 9.685], [-1.838, 2.592, 11.434], [-11.612, 4.194, 11.451], [-15.395, 4.106, 11.493], [-13.495, 2.712, 11.518], [-3.768, 3.993, 11.532], [-9.716, 2.766, 11.539], [-5.719, 2.631, 11.609], [-7.731, 4.123, 11.634], [-1.776, 0.818, 13.409], [-11.907, 0.494, 13.417], [-6.862, 0.644, 13.47], [-1.71, 3.554, 13.709], [-11.809, 3.2, 13.716], [-14.521, 4.81, 13.698], [-14.441, 2.047, 13.721], [-9.314, 1.858, 13.774], [-4.251, 4.826, 13.776], [-4.292, 2.062, 13.803], [-6.773, 3.344, 13.889], [-9.316, 4.582, 13.892], [-0.286, 0.74, 15.842], [-10.529, 0.586, 15.899], [-5.415, 0.633, 15.943], [-0.228, 3.467, 15.921], [-13.067, 2.011, 15.927], [-13.032, 4.74, 15.914], [-2.824, 4.779, 15.965], [-2.784, 2.038, 15.974], [-7.922, 2.0, 16.031], [-5.324, 3.357, 16.041], [-10.509, 3.287, 16.026], [-7.9, 4.718, 16.035], [-6.508, 2.019, 18.282], [-11.658, 1.978, 18.2], [-1.408, 2.041, 18.2], [-6.508, 4.745, 18.28], [-11.654, 4.726, 18.195], [-1.406, 4.748, 18.213], [-9.068, 0.627, 18.207], [-14.251, 0.663, 18.147], [-3.962, 0.673, 18.238], [-3.943, 3.397, 18.278], [-9.075, 3.348, 18.266], [-14.223, 3.381, 18.187], [-5.103, 4.766, 20.543], [-10.233, 4.699, 20.448], [-15.383, 4.742, 20.446], [-5.103, 2.043, 20.535], [-10.24, 2.001, 20.456], [-15.392, 2.011, 20.428], [-7.635, 3.399, 20.538], [-12.787, 3.34, 20.443], [-2.517, 3.391, 20.546], [-2.549, 0.675, 20.512], [-7.681, 0.677, 20.514], [-12.828, 0.618, 20.395]]}, "structure_relaxed_in_r2scan": {"lattice_angstrom": [[0.0, 5.44, 0.0], [-15.386, 0.0, 0.0], [4.7, -2.658, 38.736]], "species": ["Ga", "Ga", "Ga", "Ga", "Ga", "Ga", "Ga", "Ga", "Ga", "Ti", "Ti", "Ti", "Si", "Ga", "Ga", "Ga", "Ti", "Ti", "Ga", "Ga", "Ti", "Ga", "Ga", "Ga", "Si", "Si", "Si", "Si", "Si", "Si", "Si", "Si", "Si", "Si", "Si", "Si", "Si", "Si", "Si", "Si", "Si", "Si", "Si", "Si", "Si", "Si", "Si", "Si", "Si", "Si", "Si", "Si", "Si", "Si", "Si", "Si", "Si", "Si", "Si", "Si", "Si", "Si", "Si", "Si", "Si", "Si", "Si", "Si", "Si", "Si", "Si", "Si", "Si", "Si", "Si", "Si", "Si", "Si", "Si", "Si", "Si", "Si", "Si", "Si", "Si", "Si", "Si", "Si", "Si", "Si", "Si", "Si", "Si", "Si", "Si", "Si", "Si", "Si", "Si", "Si", "Si", "Si", "Si", "Si", "Si", "Si", "Si", "Si", "Si", "Si", "Si", "Si", "Si", "Si", "Si", "Si", "Si", "Si", "Si", "Si", "Si", "Si", "Si", "Si", "Si", "Si", "Si", "Si", "Ga", "Ga", "Ga", "Ti", "Ti", "Ga", "Ga", "Ga", "Ga", "Ga", "Ti", "Ga", "Ti", "Ti", "Ti", "Ga", "Ga", "Ga", "Ga", "Ga", "Ga", "Ga", "Ga", "Ga", "Ga", "Ga", "Ga", "Ga", "Ga", "Ga", "Ga", "Ga", "Ga", "Ti", "Ti", "Ti", "Ga", "Ga", "Ga", "Ga", "Ga", "Ga", "Ga", "Ga", "Ga", "Ti", "Ti", "Ti"], "cartesian_positions_angstrom": [[-0.729, 3.217, -16.159], [-3.324, 4.669, -16.108], [-3.276, 1.921, -16.088], [-13.601, 1.966, -15.993], [-8.461, 1.995, -15.936], [-13.612, 4.705, -16.021], [-11.016, 3.46, -15.949], [-5.838, 3.272, -15.949], [-8.425, 4.733, -15.941], [-0.716, 0.501, -15.988], [-5.793, 0.553, -15.889], [-10.987, 0.731, -15.862], [-1.856, 4.561, -14.121], [-1.89, 1.733, -13.849], [-12.283, 2.111, -13.766], [-7.01, 4.744, -13.76], [-4.242, 3.182, -13.761], [-14.907, 3.226, -13.829], [-6.848, 1.958, -13.743], [-12.165, 4.866, -13.746], [-9.627, 3.616, -13.666], [-4.314, 0.474, -13.441], [-9.549, 0.886, -13.436], [-14.732, 0.485, -13.496], [-1.925, 2.823, -11.641], [-13.409, 2.764, -11.545], [-5.819, 2.639, -11.539], [-7.709, 4.032, -11.511], [-11.477, 4.103, -11.504], [-15.358, 4.206, -11.535], [-3.959, 4.158, -11.481], [-9.625, 2.615, -11.418], [-1.935, 1.4, -9.708], [-13.452, 1.374, -9.654], [-7.711, 5.425, -9.619], [-5.78, 1.325, -9.614], [-11.521, 5.463, -9.604], [-15.384, 0.058, -9.607], [-3.843, 0.026, -9.571], [-9.605, 1.343, -9.499], [-1.921, 2.712, -7.73], [-13.463, 2.73, -7.719], [-5.77, 2.713, -7.704], [-7.682, 4.083, -7.686], [-11.546, 4.095, -7.688], [-0.008, 4.086, -7.712], [-3.838, 4.066, -7.684], [-9.614, 2.755, -7.641], [-13.468, 1.372, -5.783], [-9.616, 1.356, -5.756], [-5.764, 1.364, -5.772], [-1.918, 1.362, -5.786], [-11.548, 0.008, -5.765], [-7.685, 0.006, -5.767], [-3.842, 0.001, -5.769], [0.001, -0.001, -5.777], [-11.539, 4.08, -3.846], [-7.693, 4.08, -3.846], [-3.846, 4.08, -3.846], [0.0, 4.08, -3.846], [-9.616, 2.72, -3.846], [-5.77, 2.72, -3.846], [-1.923, 2.72, -3.846], [-13.462, 2.72, -3.846], [-9.616, 1.36, -1.923], [-5.77, 1.36, -1.923], [-1.923, 1.36, -1.923], [-13.462, 1.36, -1.923], [-7.693, 0.0, -1.923], [-3.846, 0.0, -1.923], [0.0, 0.0, -1.923], [-11.539, 0.0, -1.923], [-7.693, 4.08, 0.0], [-3.846, 4.08, 0.0], [0.0, 4.08, 0.0], [-11.539, 4.08, 0.0], [-5.77, 2.72, 0.0], [-1.923, 2.72, 0.0], [-13.462, 2.72, 0.0], [-9.616, 2.72, 0.0], [-5.77, 1.36, 1.923], [-1.923, 1.36, 1.923], [-13.462, 1.36, 1.923], [-9.616, 1.36, 1.923], [-3.846, 0.0, 1.923], [0.0, 0.0, 1.923], [-11.539, 0.0, 1.923], [-7.693, 0.0, 1.923], [-3.846, 4.08, 3.846], [0.0, 4.08, 3.846], [-11.539, 4.08, 3.846], [-7.693, 4.08, 3.846], [-1.923, 2.72, 3.846], [-13.462, 2.72, 3.846], [-9.616, 2.72, 3.846], [-5.77, 2.72, 3.846], [-1.94, 1.354, 5.758], [-13.472, 1.351, 5.761], [-9.613, 1.349, 5.767], [-5.785, 1.365, 5.786], [-0.011, 0.002, 5.76], [-11.542, -0.002, 5.761], [-7.694, -0.018, 5.793], [-3.869, -0.002, 5.777], [-1.946, 2.747, 7.65], [-11.554, 4.038, 7.651], [-15.396, 4.081, 7.674], [-13.488, 2.71, 7.677], [-3.878, 4.082, 7.707], [-9.622, 2.694, 7.696], [-7.709, 4.066, 7.739], [-5.788, 2.697, 7.74], [-1.943, 1.332, 9.509], [-11.587, 0.012, 9.51], [-15.412, 0.014, 9.585], [-13.488, 1.359, 9.603], [-3.853, 5.425, 9.652], [-5.808, 1.318, 9.673], [-9.662, 1.322, 9.613], [-7.723, -0.03, 9.691], [-1.856, 2.619, 11.42], [-11.615, 4.158, 11.417], [-15.403, 4.128, 11.503], [-13.521, 2.736, 11.496], [-3.815, 3.983, 11.528], [-9.753, 2.698, 11.503], [-5.748, 2.616, 11.618], [-7.789, 4.028, 11.605], [-1.759, 0.88, 13.428], [-11.882, 0.432, 13.457], [-6.748, 0.717, 13.492], [-1.71, 3.612, 13.678], [-11.762, 3.15, 13.687], [-14.541, 4.845, 13.715], [-14.391, 2.062, 13.726], [-9.261, 1.844, 13.763], [-4.228, 4.86, 13.785], [-4.285, 2.101, 13.893], [-6.72, 3.406, 13.932], [-9.242, 4.554, 13.884], [-0.264, 0.765, 15.842], [-10.473, 0.564, 15.891], [-5.385, 0.686, 15.972], [-0.227, 3.485, 15.914], [-13.019, 2.003, 15.928], [-12.992, 4.733, 15.936], [-2.804, 4.806, 15.983], [-2.756, 2.038, 16.021], [-7.884, 2.021, 16.056], [-5.31, 3.415, 16.098], [-10.468, 3.266, 16.014], [-7.859, 4.764, 16.05], [-6.511, 2.048, 18.306], [-11.651, 1.989, 18.207], [-1.389, 2.046, 18.217], [-6.503, 4.772, 18.304], [-11.634, 4.71, 18.19], [-1.407, 4.74, 18.229], [-9.088, 0.648, 18.213], [-14.272, 0.661, 18.137], [-3.975, 0.694, 18.262], [-3.927, 3.417, 18.318], [-9.059, 3.374, 18.274], [-14.217, 3.376, 18.188], [-5.122, 4.776, 20.549], [-10.249, 4.696, 20.436], [-15.384, 4.765, 20.442], [-5.103, 2.049, 20.525], [-10.254, 1.991, 20.438], [-15.393, 2.022, 20.437], [-7.637, 3.399, 20.549], [-12.804, 3.339, 20.442], [-2.508, 3.4, 20.564], [-2.548, 0.682, 20.52], [-7.696, 0.671, 20.51], [-12.843, 0.621, 20.374]]}}, {"contact_face": "(001)", "contact_strains_percent": [2.3, -3.6], "area_angstrom2": 83.7, "formula": "Ga60Si104Ti24", "electron_barrier_eV": 0.57, "hole_barrier_eV": 0.55, "interface_energy_J_per_m2": 1.04, "k_mesh": [4, 4, 1], "largest_force_eV_per_angstrom": 0.075, "relaxation_settled": true, "thickest_mixed_layer_angstrom": 0.0, "contact_atoms": 84, "contact_atoms_over_3.6_angstrom_from_the_semiconductors": 60, "structure_from_the_learned_potential": {"lattice_angstrom": [[7.693, 0.0, 0.0], [0.0, 10.879, 0.0], [-1.965, -5.442, 40.41]], "species": ["Ga", "Ga", "Ga", "Ga", "Ga", "Ga", "Ga", "Ga", "Ga", "Ga", "Ga", "Ga", "Ga", "Ga", "Ga", "Ga", "Ti", "Ti", "Ti", "Ti", "Ti", "Ti", "Ga", "Ga", "Si", "Si", "Si", "Si", "Si", "Si", "Si", "Si", "Si", "Si", "Si", "Si", "Si", "Si", "Si", "Si", "Si", "Si", "Si", "Si", "Si", "Si", "Si", "Si", "Si", "Si", "Si", "Si", "Si", "Si", "Si", "Si", "Si", "Si", "Si", "Si", "Si", "Si", "Si", "Si", "Si", "Si", "Si", "Si", "Si", "Si", "Si", "Si", "Si", "Si", "Si", "Si", "Si", "Si", "Si", "Si", "Si", "Si", "Si", "Si", "Si", "Si", "Si", "Si", "Si", "Si", "Si", "Si", "Si", "Si", "Si", "Si", "Si", "Si", "Si", "Si", "Si", "Si", "Si", "Si", "Si", "Si", "Si", "Si", "Si", "Si", "Si", "Si", "Si", "Si", "Si", "Si", "Si", "Si", "Si", "Si", "Si", "Si", "Si", "Si", "Si", "Si", "Si", "Si", "Ga", "Ga", "Ti", "Ti", "Ti", "Ti", "Ti", "Ti", "Ga", "Ga", "Ga", "Ga", "Ga", "Ga", "Ga", "Ga", "Ga", "Ga", "Ga", "Ga", "Ga", "Ga", "Ga", "Ga", "Ti", "Ti", "Ti", "Ti", "Ti", "Ti", "Ga", "Ga", "Ga", "Ga", "Ga", "Ga", "Ga", "Ga", "Ga", "Ga", "Ga", "Ga", "Ga", "Ga", "Ga", "Ga", "Ga", "Ga", "Ti", "Ti", "Ti", "Ti", "Ti", "Ti", "Ga", "Ga", "Ga", "Ga", "Ga", "Ga"], "cartesian_positions_angstrom": [[2.894, 6.131, -15.894], [6.74, 6.131, -15.894], [0.994, 7.942, -15.854], [4.84, 7.942, -15.854], [4.792, 4.322, -15.85], [0.946, 4.322, -15.85], [6.728, 2.452, -15.81], [6.754, 9.811, -15.811], [2.882, 2.452, -15.81], [2.907, 9.811, -15.811], [0.97, 0.691, -15.732], [4.817, 0.691, -15.732], [6.786, 7.901, -13.805], [2.939, 7.901, -13.805], [2.846, 4.361, -13.801], [6.693, 4.361, -13.801], [1.027, 9.733, -13.659], [4.817, 6.131, -13.663], [4.874, 9.733, -13.659], [0.971, 6.131, -13.663], [0.908, 2.526, -13.659], [4.755, 2.526, -13.659], [2.89, 0.691, -13.203], [6.736, 0.691, -13.203], [4.346, 4.277, -11.634], [1.452, 7.986, -11.633], [5.299, 7.986, -11.633], [0.499, 4.277, -11.634], [6.266, 2.738, -11.532], [2.419, 2.738, -11.532], [7.221, 9.521, -11.531], [3.375, 9.521, -11.531], [5.759, 6.813, -9.628], [1.912, 6.813, -9.628], [5.802, 1.375, -9.637], [1.955, 1.376, -9.637], [3.878, 5.441, -9.626], [3.83, 10.883, -9.635], [7.677, 10.882, -9.635], [0.032, 5.441, -9.626], [1.9, 2.718, -7.697], [5.746, 2.718, -7.698], [5.808, 8.174, -7.7], [1.961, 8.175, -7.701], [3.884, 9.534, -7.699], [0.037, 9.533, -7.699], [3.822, 4.077, -7.7], [7.669, 4.076, -7.701], [5.776, 6.804, -5.778], [5.772, 1.363, -5.771], [1.929, 6.805, -5.778], [1.926, 1.363, -5.77], [0.005, 0.003, -5.768], [0.001, 5.442, -5.776], [3.852, 0.003, -5.768], [3.847, 5.442, -5.775], [0.0, 9.519, -3.846], [0.0, 4.08, -3.846], [3.846, 9.519, -3.846], [3.846, 4.08, -3.846], [1.923, 2.72, -3.846], [1.923, 8.159, -3.846], [5.77, 2.72, -3.846], [5.77, 8.159, -3.846], [1.923, 1.36, -1.923], [1.923, 6.8, -1.923], [5.77, 1.36, -1.923], [5.77, 6.8, -1.923], [3.846, 5.44, -1.923], [3.846, 0.0, -1.923], [0.0, 5.44, -1.923], [0.0, 0.0, -1.923], [3.846, 4.08, 0.0], [3.846, 9.519, 0.0], [0.0, 4.08, 0.0], [0.0, 9.519, 0.0], [5.77, 8.159, 0.0], [5.77, 2.72, 0.0], [1.923, 8.159, 0.0], [1.923, 2.72, 0.0], [5.77, 6.8, 1.923], [5.77, 1.36, 1.923], [1.923, 6.8, 1.923], [1.923, 1.36, 1.923], [0.0, 0.0, 1.923], [0.0, 5.44, 1.923], [3.846, 0.0, 1.923], [3.846, 5.44, 1.923], [0.0, 9.519, 3.846], [0.0, 4.08, 3.846], [3.846, 9.519, 3.846], [3.846, 4.08, 3.846], [1.923, 2.72, 3.846], [1.923, 8.159, 3.846], [5.77, 2.72, 3.846], [5.77, 8.159, 3.846], [1.918, 1.357, 5.768], [1.922, 6.799, 5.776], [5.764, 1.357, 5.768], [5.769, 6.799, 5.776], [3.84, 5.437, 5.778], [3.844, -0.002, 5.771], [-0.006, 5.437, 5.777], [-0.002, -0.002, 5.77], [3.808, 4.065, 7.699], [7.654, 4.066, 7.699], [0.025, 9.521, 7.697], [1.948, 8.162, 7.702], [3.871, 9.52, 7.698], [5.795, 8.162, 7.702], [1.885, 2.708, 7.697], [5.731, 2.708, 7.697], [5.785, 1.358, 9.63], [3.856, 5.423, 9.628], [3.812, 10.865, 9.633], [0.01, 5.424, 9.628], [1.938, 1.358, 9.63], [7.658, 10.866, 9.632], [1.89, 6.797, 9.629], [5.736, 6.797, 9.628], [7.179, 9.503, 11.523], [3.332, 9.503, 11.523], [6.259, 2.713, 11.526], [2.413, 2.713, 11.526], [1.406, 7.966, 11.626], [5.252, 7.966, 11.626], [4.346, 4.255, 11.628], [0.499, 4.255, 11.628], [6.702, 0.674, 13.192], [2.856, 0.674, 13.192], [4.714, 2.515, 13.64], [0.868, 2.515, 13.64], [0.998, 9.716, 13.643], [0.936, 6.116, 13.657], [4.845, 9.716, 13.643], [4.782, 6.116, 13.657], [6.656, 4.351, 13.8], [2.81, 4.351, 13.8], [2.907, 7.885, 13.806], [6.754, 7.885, 13.806], [0.933, 0.681, 15.719], [4.78, 0.681, 15.719], [2.868, 9.801, 15.798], [6.715, 9.801, 15.798], [6.689, 2.438, 15.796], [2.843, 2.438, 15.796], [4.756, 4.31, 15.84], [0.91, 4.31, 15.84], [0.958, 7.933, 15.844], [4.804, 7.933, 15.844], [6.701, 6.119, 15.886], [2.855, 6.119, 15.886], [6.697, 4.297, 18.007], [6.702, 0.682, 18.002], [6.706, 7.943, 18.007], [2.851, 4.297, 18.007], [2.856, 0.682, 18.002], [2.859, 7.943, 18.007], [0.93, 2.483, 17.974], [0.937, 9.758, 17.979], [0.933, 6.12, 18.092], [4.776, 2.483, 17.974], [4.783, 9.758, 17.979], [4.78, 6.12, 18.092], [6.699, 2.508, 20.178], [6.7, 9.743, 20.179], [6.7, 6.126, 20.206], [2.853, 2.508, 20.178], [2.854, 9.743, 20.179], [2.854, 6.126, 20.206], [0.93, 4.3, 20.22], [0.929, 0.685, 20.193], [0.928, 7.948, 20.22], [4.776, 4.3, 20.22], [4.776, 0.685, 20.193], [4.775, 7.948, 20.22], [4.777, 6.125, 22.392], [4.781, 2.507, 22.388], [4.772, 9.743, 22.388], [0.931, 6.125, 22.392], [0.935, 2.507, 22.388], [0.926, 9.743, 22.388], [6.705, 4.322, 22.435], [6.701, 0.685, 22.321], [6.698, 7.928, 22.438], [2.859, 4.322, 22.435], [2.855, 0.685, 22.321], [2.852, 7.928, 22.438]]}, "structure_relaxed_in_r2scan": {"lattice_angstrom": [[7.693, 0.0, 0.0], [0.0, 10.879, 0.0], [-1.96, -5.447, 40.418]], "species": ["Ga", "Ga", "Ga", "Ga", "Ga", "Ga", "Ga", "Ga", "Ga", "Ga", "Ga", "Ga", "Ga", "Ga", "Ga", "Ga", "Ti", "Ti", "Ti", "Ti", "Ti", "Ti", "Ga", "Ga", "Si", "Si", "Si", "Si", "Si", "Si", "Si", "Si", "Si", "Si", "Si", "Si", "Si", "Si", "Si", "Si", "Si", "Si", "Si", "Si", "Si", "Si", "Si", "Si", "Si", "Si", "Si", "Si", "Si", "Si", "Si", "Si", "Si", "Si", "Si", "Si", "Si", "Si", "Si", "Si", "Si", "Si", "Si", "Si", "Si", "Si", "Si", "Si", "Si", "Si", "Si", "Si", "Si", "Si", "Si", "Si", "Si", "Si", "Si", "Si", "Si", "Si", "Si", "Si", "Si", "Si", "Si", "Si", "Si", "Si", "Si", "Si", "Si", "Si", "Si", "Si", "Si", "Si", "Si", "Si", "Si", "Si", "Si", "Si", "Si", "Si", "Si", "Si", "Si", "Si", "Si", "Si", "Si", "Si", "Si", "Si", "Si", "Si", "Si", "Si", "Si", "Si", "Si", "Si", "Ga", "Ga", "Ti", "Ti", "Ti", "Ti", "Ti", "Ti", "Ga", "Ga", "Ga", "Ga", "Ga", "Ga", "Ga", "Ga", "Ga", "Ga", "Ga", "Ga", "Ga", "Ga", "Ga", "Ga", "Ti", "Ti", "Ti", "Ti", "Ti", "Ti", "Ga", "Ga", "Ga", "Ga", "Ga", "Ga", "Ga", "Ga", "Ga", "Ga", "Ga", "Ga", "Ga", "Ga", "Ga", "Ga", "Ga", "Ga", "Ti", "Ti", "Ti", "Ti", "Ti", "Ti", "Ga", "Ga", "Ga", "Ga", "Ga", "Ga"], "cartesian_positions_angstrom": [[2.894, 6.129, -15.92], [6.74, 6.129, -15.92], [0.998, 7.938, -15.852], [4.844, 7.938, -15.852], [4.79, 4.32, -15.854], [0.944, 4.32, -15.854], [6.73, 2.441, -15.787], [6.751, 9.815, -15.786], [2.884, 2.441, -15.787], [2.904, 9.815, -15.786], [0.971, 0.689, -15.768], [4.818, 0.689, -15.768], [6.798, 7.878, -13.765], [2.952, 7.878, -13.765], [2.836, 4.377, -13.768], [6.682, 4.377, -13.768], [1.061, 9.747, -13.614], [4.817, 6.127, -13.679], [4.907, 9.747, -13.614], [0.97, 6.127, -13.679], [0.88, 2.508, -13.615], [4.726, 2.508, -13.615], [2.893, 0.688, -13.133], [6.74, 0.688, -13.133], [4.454, 4.329, -11.656], [1.326, 7.923, -11.655], [5.172, 7.923, -11.655], [0.607, 4.329, -11.656], [6.335, 2.725, -11.533], [2.488, 2.725, -11.533], [7.14, 9.528, -11.534], [3.294, 9.528, -11.534], [5.753, 6.82, -9.629], [1.906, 6.82, -9.629], [5.804, 1.377, -9.64], [1.957, 1.377, -9.64], [3.875, 5.431, -9.629], [3.823, 10.874, -9.639], [7.669, 10.874, -9.64], [0.029, 5.431, -9.629], [1.884, 2.716, -7.703], [5.73, 2.716, -7.703], [5.818, 8.172, -7.703], [1.972, 8.172, -7.703], [3.894, 9.532, -7.703], [0.048, 9.532, -7.703], [3.806, 4.076, -7.704], [7.653, 4.075, -7.704], [5.775, 6.803, -5.779], [5.769, 1.363, -5.773], [1.929, 6.803, -5.779], [1.922, 1.362, -5.773], [0.006, 0.001, -5.772], [-0.0, 5.44, -5.778], [3.853, 0.002, -5.771], [3.846, 5.44, -5.778], [0.0, 9.519, -3.846], [0.0, 4.08, -3.846], [3.846, 9.519, -3.846], [3.846, 4.08, -3.846], [1.923, 2.72, -3.846], [1.923, 8.159, -3.846], [5.77, 2.72, -3.846], [5.77, 8.159, -3.846], [1.923, 1.36, -1.923], [1.923, 6.8, -1.923], [5.77, 1.36, -1.923], [5.77, 6.8, -1.923], [3.846, 5.44, -1.923], [3.846, 0.0, -1.923], [0.0, 5.44, -1.923], [0.0, 0.0, -1.923], [3.846, 4.08, 0.0], [3.846, 9.519, 0.0], [0.0, 4.08, 0.0], [0.0, 9.519, 0.0], [5.77, 8.159, 0.0], [5.77, 2.72, 0.0], [1.923, 8.159, 0.0], [1.923, 2.72, 0.0], [5.77, 6.8, 1.923], [5.77, 1.36, 1.923], [1.923, 6.8, 1.923], [1.923, 1.36, 1.923], [0.0, 0.0, 1.923], [0.0, 5.44, 1.923], [3.846, 0.0, 1.923], [3.846, 5.44, 1.923], [0.0, 9.519, 3.846], [0.0, 4.08, 3.846], [3.846, 9.519, 3.846], [3.846, 4.08, 3.846], [1.923, 2.72, 3.846], [1.923, 8.159, 3.846], [5.77, 2.72, 3.846], [5.77, 8.159, 3.846], [1.916, 1.359, 5.771], [1.922, 6.8, 5.778], [5.762, 1.358, 5.771], [5.769, 6.8, 5.778], [3.839, 5.437, 5.778], [3.846, -0.002, 5.772], [-0.007, 5.437, 5.778], [0.0, -0.002, 5.772], [3.795, 4.069, 7.701], [7.641, 4.069, 7.701], [0.037, 9.526, 7.701], [1.961, 8.166, 7.702], [3.883, 9.526, 7.702], [5.807, 8.166, 7.702], [1.872, 2.71, 7.7], [5.719, 2.71, 7.7], [5.788, 1.369, 9.636], [3.857, 5.422, 9.627], [3.807, 10.866, 9.638], [0.011, 5.422, 9.627], [1.941, 1.369, 9.637], [7.653, 10.866, 9.638], [1.888, 6.811, 9.627], [5.734, 6.811, 9.627], [7.115, 9.518, 11.528], [3.269, 9.517, 11.528], [6.316, 2.714, 11.532], [2.47, 2.714, 11.532], [1.303, 7.916, 11.65], [5.149, 7.916, 11.65], [4.433, 4.318, 11.65], [0.586, 4.318, 11.65], [6.711, 0.678, 13.13], [2.864, 0.678, 13.13], [4.696, 2.5, 13.607], [0.85, 2.5, 13.607], [1.03, 9.738, 13.609], [0.94, 6.119, 13.67], [4.877, 9.738, 13.609], [4.786, 6.119, 13.67], [6.651, 4.368, 13.754], [2.805, 4.368, 13.754], [2.921, 7.869, 13.76], [6.768, 7.869, 13.76], [0.936, 0.681, 15.757], [4.782, 0.681, 15.757], [2.87, 9.806, 15.778], [6.716, 9.806, 15.778], [6.696, 2.434, 15.777], [2.85, 2.434, 15.777], [4.757, 4.312, 15.844], [0.91, 4.312, 15.844], [0.965, 7.928, 15.845], [4.811, 7.928, 15.845], [6.706, 6.119, 15.911], [2.86, 6.119, 15.911], [6.706, 4.294, 18.026], [6.705, 0.681, 17.991], [6.704, 7.947, 18.027], [2.859, 4.294, 18.026], [2.858, 0.681, 17.991], [2.858, 7.947, 18.027], [0.934, 2.481, 17.985], [0.936, 9.76, 17.987], [0.935, 6.12, 18.064], [4.781, 2.481, 17.985], [4.782, 9.76, 17.987], [4.781, 6.12, 18.064], [6.7, 2.507, 20.184], [6.706, 9.737, 20.184], [6.703, 6.122, 20.215], [2.854, 2.507, 20.184], [2.86, 9.737, 20.184], [2.857, 6.122, 20.215], [0.936, 4.297, 20.224], [0.933, 0.682, 20.193], [0.93, 7.946, 20.224], [4.783, 4.297, 20.224], [4.78, 0.682, 20.193], [4.777, 7.946, 20.224], [4.779, 6.122, 22.418], [4.779, 2.508, 22.382], [4.781, 9.735, 22.382], [0.933, 6.122, 22.418], [0.932, 2.508, 22.382], [0.934, 9.735, 22.382], [6.703, 4.321, 22.419], [6.703, 0.682, 22.342], [6.702, 7.922, 22.419], [2.857, 4.321, 22.419], [2.856, 0.682, 22.342], [2.855, 7.922, 22.419]]}}, {"contact_face": "(001)", "contact_strains_percent": [2.3, -3.6], "area_angstrom2": 83.7, "formula": "Ga69Si104Ti26", "electron_barrier_eV": 0.47, "hole_barrier_eV": 0.65, "interface_energy_J_per_m2": 1.02, "rough_electron_barriers_at_the_semiconductors_upper_and_lower_faces_from_the_field_in_its_middle_eV": [0.2, 0.75], "k_mesh": [6, 2, 1], "largest_force_eV_per_angstrom": 0.102, "relaxation_settled": true, "thickest_mixed_layer_angstrom": 0.6, "contact_atoms": 95, "contact_atoms_over_3.6_angstrom_from_the_semiconductors": 72, "structure_from_the_learned_potential": {"lattice_angstrom": [[0.0, 5.44, 0.0], [-15.386, 0.0, 0.0], [4.573, 2.612, 42.568]], "species": ["Ga", "Ti", "Ga", "Ga", "Ga", "Ga", "Ti", "Ti", "Ga", "Ti", "Ti", "Ti", "Ga", "Ga", "Ga", "Ga", "Ga", "Ga", "Ga", "Ga", "Ga", "Ga", "Si", "Si", "Si", "Si", "Si", "Si", "Si", "Si", "Si", "Si", "Si", "Si", "Si", "Si", "Si", "Si", "Si", "Si", "Si", "Si", "Si", "Si", "Si", "Si", "Si", "Si", "Si", "Si", "Si", "Si", "Si", "Si", "Si", "Si", "Si", "Si", "Si", "Si", "Si", "Si", "Si", "Si", "Si", "Si", "Si", "Si", "Si", "Si", "Si", "Si", "Si", "Si", "Si", "Si", "Si", "Si", "Si", "Si", "Si", "Si", "Si", "Si", "Si", "Si", "Si", "Si", "Si", "Si", "Si", "Si", "Si", "Si", "Si", "Si", "Si", "Si", "Si", "Si", "Si", "Si", "Si", "Si", "Si", "Si", "Si", "Si", "Si", "Si", "Si", "Si", "Si", "Si", "Si", "Si", "Si", "Si", "Ti", "Ti", "Si", "Si", "Si", "Si", "Si", "Si", "Si", "Si", "Ga", "Ga", "Ga", "Ti", "Ga", "Ti", "Ti", "Ti", "Ti", "Ti", "Ga", "Ga", "Ga", "Ga", "Ga", "Ga", "Ga", "Ga", "Ga", "Ga", "Ga", "Ga", "Ga", "Ti", "Ti", "Ti", "Ti", "Ti", "Ti", "Ga", "Ga", "Ga", "Ga", "Ga", "Ga", "Ga", "Ga", "Ga", "Ga", "Ga", "Ga", "Ga", "Ga", "Ga", "Ga", "Ga", "Ga", "Ti", "Ti", "Ti", "Ti", "Ti", "Ti", "Ga", "Ga", "Ga", "Ga", "Ga", "Ga", "Ga", "Ga", "Ga", "Ga", "Ga", "Ga", "Ga", "Ga", "Ga", "Ga", "Ga", "Ga"], "cartesian_positions_angstrom": [[-6.714, 0.696, -15.932], [-14.407, 0.69, -15.966], [-1.531, 0.864, -15.831], [-11.898, 0.522, -15.83], [-4.135, 3.519, -15.731], [-9.296, 3.309, -15.734], [-11.852, 3.237, -15.911], [-1.578, 3.585, -15.908], [-14.407, 3.41, -15.687], [-4.121, 0.814, -15.811], [-9.306, 0.574, -15.812], [-6.715, 3.417, -15.794], [-13.482, 1.712, -13.748], [-15.338, 5.106, -13.751], [-2.531, 2.09, -13.776], [-10.904, 4.73, -13.779], [-10.751, 1.95, -13.719], [-5.388, 4.799, -13.721], [-2.679, 4.875, -13.72], [-8.044, 2.033, -13.726], [-5.395, 1.95, -13.692], [-8.039, 4.884, -13.689], [-13.428, 2.752, -11.57], [-0.011, 4.07, -11.572], [-9.598, 2.623, -11.526], [-3.842, 4.201, -11.528], [-1.973, 2.742, -11.514], [-11.468, 4.081, -11.517], [-5.726, 2.769, -11.456], [-7.709, 4.049, -11.459], [-13.452, 1.366, -9.658], [-15.376, 5.449, -9.656], [-1.908, 1.373, -9.614], [-11.535, 5.442, -9.613], [-9.61, 1.314, -9.59], [-3.834, 0.062, -9.587], [-5.763, 1.369, -9.58], [-7.681, 0.006, -9.581], [-13.462, 2.717, -7.715], [-15.373, 4.095, -7.714], [-9.612, 2.726, -7.698], [-1.908, 2.735, -7.694], [-3.836, 4.086, -7.698], [-11.541, 4.075, -7.695], [-5.763, 2.731, -7.667], [-7.685, 4.081, -7.668], [-13.461, 1.366, -5.778], [-9.618, 1.362, -5.772], [-5.762, 1.356, -5.76], [-1.913, 1.364, -5.774], [-11.542, 0.001, -5.771], [-7.693, 0.009, -5.757], [-3.837, 0.004, -5.768], [0.007, 0.0, -5.775], [-11.539, 4.08, -3.846], [-7.693, 4.08, -3.846], [-3.846, 4.08, -3.846], [0.0, 4.08, -3.846], [-9.616, 2.72, -3.846], [-5.77, 2.72, -3.846], [-1.923, 2.72, -3.846], [-13.462, 2.72, -3.846], [-9.616, 1.36, -1.923], [-5.77, 1.36, -1.923], [-1.923, 1.36, -1.923], [-13.462, 1.36, -1.923], [-7.693, 0.0, -1.923], [-3.846, 0.0, -1.923], [0.0, 0.0, -1.923], [-11.539, 0.0, -1.923], [-7.693, 4.08, 0.0], [-3.846, 4.08, 0.0], [0.0, 4.08, 0.0], [-11.539, 4.08, 0.0], [-5.77, 2.72, 0.0], [-1.923, 2.72, 0.0], [-13.462, 2.72, 0.0], [-9.616, 2.72, 0.0], [-5.77, 1.36, 1.923], [-1.923, 1.36, 1.923], [-13.462, 1.36, 1.923], [-9.616, 1.36, 1.923], [-3.846, 0.0, 1.923], [0.0, 0.0, 1.923], [-11.539, 0.0, 1.923], [-7.693, 0.0, 1.923], [-3.846, 4.08, 3.846], [0.0, 4.08, 3.846], [-11.539, 4.08, 3.846], [-7.693, 4.08, 3.846], [-1.923, 2.72, 3.846], [-13.462, 2.72, 3.846], [-9.616, 2.72, 3.846], [-5.77, 2.72, 3.846], [-1.936, 1.33, 5.738], [-13.45, 1.342, 5.746], [-9.615, 1.362, 5.79], [-5.783, 1.386, 5.798], [0.008, 0.004, 5.745], [-11.535, -0.008, 5.768], [-7.692, 0.001, 5.791], [-3.875, 0.006, 5.765], [-15.384, 4.018, 7.605], [-1.922, 2.73, 7.608], [-3.849, 4.066, 7.681], [-13.454, 2.691, 7.667], [-11.536, 4.067, 7.688], [-9.626, 2.739, 7.716], [-7.723, 4.108, 7.749], [-5.805, 2.73, 7.762], [-0.074, 5.298, 9.528], [-1.809, 1.441, 9.536], [-13.52, 1.25, 9.536], [-3.767, 5.45, 9.578], [-11.511, 5.427, 9.603], [-5.789, 1.293, 9.662], [-7.825, 0.03, 9.69], [-9.682, 1.498, 9.703], [-13.547, 4.769, 11.4], [-3.565, 1.898, 11.441], [-13.799, 2.114, 11.692], [-8.552, 4.512, 11.729], [-0.873, 2.158, 11.749], [-0.796, 4.67, 11.78], [-3.452, 4.661, 11.767], [-10.943, 4.554, 11.776], [-6.057, 2.12, 11.846], [-9.758, 2.433, 11.949], [-7.258, 0.439, 13.456], [-12.332, 0.599, 13.507], [-4.818, 3.404, 13.521], [-12.252, 3.277, 13.548], [-2.142, 0.64, 13.609], [-14.95, 0.656, 13.594], [-7.507, 3.127, 13.616], [-2.141, 3.311, 13.645], [-4.689, 0.651, 13.681], [-9.789, 0.563, 13.698], [-14.88, 3.415, 13.756], [-11.092, 4.645, 15.752], [-11.087, 1.967, 15.756], [-13.646, 1.931, 15.789], [-8.567, 4.589, 15.779], [-6.0, 4.706, 15.794], [-5.999, 1.97, 15.796], [-3.427, 4.683, 15.809], [-0.852, 4.651, 15.834], [-0.848, 1.914, 15.83], [-8.561, 1.874, 15.809], [-3.43, 1.974, 15.84], [-13.646, 4.7, 15.836], [-9.831, 3.304, 18.013], [-12.4, 0.586, 17.976], [-14.953, 3.297, 17.997], [-2.135, 0.577, 17.995], [-4.703, 3.316, 17.991], [-7.273, 0.57, 17.994], [-9.838, 0.579, 17.934], [-12.384, 3.302, 17.961], [-14.959, 0.581, 18.049], [-2.137, 3.3, 18.018], [-4.707, 0.591, 18.006], [-7.271, 3.294, 17.94], [-11.11, 1.941, 20.156], [-13.672, 4.663, 20.177], [-0.855, 1.952, 20.191], [-3.42, 4.659, 20.184], [-5.984, 1.94, 20.172], [-8.549, 4.659, 20.159], [-8.546, 1.941, 20.164], [-11.111, 4.664, 20.168], [-13.674, 1.96, 20.182], [-0.854, 4.67, 20.191], [-3.42, 1.939, 20.182], [-5.986, 4.648, 20.174], [-9.833, 0.584, 22.327], [-12.402, 3.33, 22.347], [-14.969, 0.606, 22.369], [-2.14, 3.306, 22.373], [-4.696, 0.565, 22.368], [-7.263, 3.276, 22.346], [-9.832, 3.304, 22.37], [-12.399, 0.608, 22.364], [-14.962, 3.327, 22.393], [-2.14, 0.586, 22.372], [-4.704, 3.284, 22.381], [-7.266, 0.559, 22.358], [-11.105, 4.73, 24.534], [-13.67, 2.009, 24.547], [-0.845, 4.707, 24.566], [-3.43, 1.906, 24.562], [-5.989, 4.6, 24.544], [-8.553, 1.877, 24.532], [-8.548, 4.625, 24.512], [-11.109, 1.982, 24.514], [-13.675, 4.729, 24.558], [-0.844, 1.96, 24.566], [-3.431, 4.653, 24.563], [-5.986, 1.882, 24.557]]}, "structure_relaxed_in_r2scan": {"lattice_angstrom": [[0.0, 5.44, 0.0], [-15.386, 0.0, 0.0], [4.579, 2.609, 42.615]], "species": ["Ga", "Ti", "Ga", "Ga", "Ga", "Ga", "Ti", "Ti", "Ga", "Ti", "Ti", "Ti", "Ga", "Ga", "Ga", "Ga", "Ga", "Ga", "Ga", "Ga", "Ga", "Ga", "Si", "Si", "Si", "Si", "Si", "Si", "Si", "Si", "Si", "Si", "Si", "Si", "Si", "Si", "Si", "Si", "Si", "Si", "Si", "Si", "Si", "Si", "Si", "Si", "Si", "Si", "Si", "Si", "Si", "Si", "Si", "Si", "Si", "Si", "Si", "Si", "Si", "Si", "Si", "Si", "Si", "Si", "Si", "Si", "Si", "Si", "Si", "Si", "Si", "Si", "Si", "Si", "Si", "Si", "Si", "Si", "Si", "Si", "Si", "Si", "Si", "Si", "Si", "Si", "Si", "Si", "Si", "Si", "Si", "Si", "Si", "Si", "Si", "Si", "Si", "Si", "Si", "Si", "Si", "Si", "Si", "Si", "Si", "Si", "Si", "Si", "Si", "Si", "Si", "Si", "Si", "Si", "Si", "Si", "Si", "Si", "Ti", "Ti", "Si", "Si", "Si", "Si", "Si", "Si", "Si", "Si", "Ga", "Ga", "Ga", "Ti", "Ga", "Ti", "Ti", "Ti", "Ti", "Ti", "Ga", "Ga", "Ga", "Ga", "Ga", "Ga", "Ga", "Ga", "Ga", "Ga", "Ga", "Ga", "Ga", "Ti", "Ti", "Ti", "Ti", "Ti", "Ti", "Ga", "Ga", "Ga", "Ga", "Ga", "Ga", "Ga", "Ga", "Ga", "Ga", "Ga", "Ga", "Ga", "Ga", "Ga", "Ga", "Ga", "Ga", "Ti", "Ti", "Ti", "Ti", "Ti", "Ti", "Ga", "Ga", "Ga", "Ga", "Ga", "Ga", "Ga", "Ga", "Ga", "Ga", "Ga", "Ga", "Ga", "Ga", "Ga", "Ga", "Ga", "Ga"], "cartesian_positions_angstrom": [[-6.717, 0.693, -15.99], [-14.409, 0.688, -15.935], [-1.531, 0.848, -15.854], [-11.9, 0.536, -15.861], [-4.134, 3.497, -15.741], [-9.3, 3.327, -15.75], [-11.851, 3.253, -15.886], [-1.583, 3.572, -15.887], [-14.41, 3.408, -15.649], [-4.113, 0.81, -15.841], [-9.322, 0.573, -15.839], [-6.717, 3.412, -15.843], [-13.474, 1.678, -13.717], [-15.347, 5.137, -13.718], [-2.484, 2.093, -13.784], [-10.946, 4.734, -13.782], [-10.665, 1.925, -13.733], [-5.402, 4.836, -13.867], [-2.773, 4.901, -13.732], [-8.034, 1.994, -13.868], [-5.43, 1.963, -13.702], [-8.002, 4.864, -13.699], [-13.44, 2.74, -11.557], [-0.002, 4.078, -11.556], [-9.629, 2.616, -11.516], [-3.816, 4.202, -11.516], [-1.946, 2.731, -11.507], [-11.497, 4.089, -11.509], [-5.709, 2.793, -11.467], [-7.735, 4.024, -11.467], [-13.455, 1.366, -9.644], [-15.375, 5.447, -9.639], [-1.901, 1.378, -9.599], [-11.546, 5.434, -9.596], [-9.62, 1.304, -9.591], [-3.826, 0.069, -9.587], [-5.763, 1.377, -9.598], [-7.684, -0.006, -9.595], [-13.468, 2.704, -7.701], [-15.369, 4.094, -7.704], [-9.613, 2.718, -7.704], [-1.903, 2.741, -7.686], [-3.838, 4.082, -7.707], [-11.549, 4.059, -7.689], [-5.766, 2.724, -7.675], [-7.685, 4.076, -7.678], [-13.462, 1.357, -5.768], [-9.616, 1.361, -5.773], [-5.762, 1.355, -5.762], [-1.917, 1.362, -5.771], [-11.539, -0.005, -5.773], [-7.692, 0.003, -5.765], [-3.839, -0.004, -5.776], [0.004, -0.0, -5.772], [-11.539, 4.08, -3.846], [-7.693, 4.08, -3.846], [-3.846, 4.08, -3.846], [0.0, 4.08, -3.846], [-9.616, 2.72, -3.846], [-5.77, 2.72, -3.846], [-1.923, 2.72, -3.846], [-13.462, 2.72, -3.846], [-9.616, 1.36, -1.923], [-5.77, 1.36, -1.923], [-1.923, 1.36, -1.923], [-13.462, 1.36, -1.923], [-7.693, 0.0, -1.923], [-3.846, 0.0, -1.923], [0.0, 0.0, -1.923], [-11.539, 0.0, -1.923], [-7.693, 4.08, 0.0], [-3.846, 4.08, 0.0], [0.0, 4.08, 0.0], [-11.539, 4.08, 0.0], [-5.77, 2.72, 0.0], [-1.923, 2.72, 0.0], [-13.462, 2.72, 0.0], [-9.616, 2.72, 0.0], [-5.77, 1.36, 1.923], [-1.923, 1.36, 1.923], [-13.462, 1.36, 1.923], [-9.616, 1.36, 1.923], [-3.846, 0.0, 1.923], [0.0, 0.0, 1.923], [-11.539, 0.0, 1.923], [-7.693, 0.0, 1.923], [-3.846, 4.08, 3.846], [0.0, 4.08, 3.846], [-11.539, 4.08, 3.846], [-7.693, 4.08, 3.846], [-1.923, 2.72, 3.846], [-13.462, 2.72, 3.846], [-9.616, 2.72, 3.846], [-5.77, 2.72, 3.846], [-1.936, 1.33, 5.741], [-13.445, 1.346, 5.749], [-9.612, 1.363, 5.79], [-5.784, 1.394, 5.8], [0.015, 0.01, 5.746], [-11.533, -0.008, 5.767], [-7.69, 0.003, 5.789], [-3.877, 0.01, 5.766], [-15.378, 4.018, 7.602], [-1.917, 2.734, 7.609], [-3.844, 4.073, 7.682], [-13.449, 2.684, 7.677], [-11.535, 4.071, 7.692], [-9.623, 2.739, 7.714], [-7.721, 4.114, 7.742], [-5.801, 2.736, 7.765], [-0.114, 5.311, 9.514], [-1.798, 1.473, 9.555], [-13.516, 1.262, 9.563], [-3.758, 5.43, 9.597], [-11.5, 5.426, 9.602], [-5.786, 1.306, 9.653], [-7.812, 0.033, 9.671], [-9.681, 1.504, 9.707], [-13.527, 4.768, 11.391], [-3.61, 1.87, 11.434], [-13.79, 2.141, 11.722], [-8.483, 4.486, 11.708], [-0.898, 2.116, 11.751], [-0.74, 4.638, 11.771], [-3.544, 4.652, 11.788], [-10.918, 4.579, 11.787], [-6.085, 2.09, 11.86], [-9.778, 2.465, 11.952], [-7.23, 0.379, 13.429], [-12.305, 0.633, 13.482], [-4.85, 3.417, 13.524], [-12.269, 3.326, 13.544], [-2.138, 0.659, 13.568], [-14.916, 0.65, 13.583], [-7.572, 3.058, 13.615], [-2.158, 3.345, 13.62], [-4.671, 0.694, 13.686], [-9.757, 0.563, 13.687], [-14.878, 3.408, 13.815], [-11.08, 4.66, 15.742], [-11.084, 1.983, 15.748], [-13.644, 1.936, 15.829], [-8.557, 4.592, 15.774], [-5.991, 4.72, 15.808], [-6.01, 1.985, 15.805], [-3.43, 4.686, 15.822], [-0.86, 4.66, 15.86], [-0.855, 1.918, 15.845], [-8.564, 1.872, 15.817], [-3.438, 1.981, 15.85], [-13.637, 4.705, 15.859], [-9.831, 3.298, 18.008], [-12.392, 0.597, 17.979], [-14.953, 3.303, 17.994], [-2.133, 0.586, 18.0], [-4.708, 3.31, 17.995], [-7.275, 0.569, 17.993], [-9.836, 0.574, 17.914], [-12.381, 3.313, 17.987], [-14.953, 0.587, 18.052], [-2.14, 3.304, 18.036], [-4.706, 0.59, 18.016], [-7.277, 3.291, 17.98], [-11.108, 1.932, 20.17], [-13.673, 4.671, 20.187], [-0.854, 1.959, 20.193], [-3.427, 4.659, 20.187], [-5.986, 1.926, 20.187], [-8.555, 4.658, 20.167], [-8.553, 1.926, 20.165], [-11.109, 4.664, 20.172], [-13.675, 1.967, 20.186], [-0.856, 4.673, 20.193], [-3.424, 1.936, 20.192], [-5.987, 4.64, 20.175], [-9.831, 0.579, 22.359], [-12.396, 3.317, 22.36], [-14.965, 0.586, 22.373], [-2.138, 3.302, 22.374], [-4.699, 0.58, 22.373], [-7.266, 3.284, 22.363], [-9.831, 3.3, 22.368], [-12.4, 0.599, 22.359], [-14.96, 3.311, 22.398], [-2.14, 0.582, 22.376], [-4.702, 3.295, 22.386], [-7.264, 0.564, 22.355], [-11.103, 4.726, 24.541], [-13.675, 1.984, 24.558], [-0.841, 4.683, 24.58], [-3.438, 1.924, 24.578], [-5.987, 4.616, 24.557], [-8.562, 1.874, 24.542], [-8.549, 4.626, 24.551], [-11.115, 1.978, 24.55], [-13.671, 4.702, 24.57], [-0.847, 1.926, 24.546], [-3.431, 4.678, 24.543], [-5.994, 1.904, 24.565]]}}, {"contact_face": "(112)", "contact_strains_percent": [4.9, -2.2], "area_angstrom2": 83.7, "formula": "Ga54Si104Ti18", "electron_barrier_eV": 0.44, "hole_barrier_eV": 0.68, "interface_energy_J_per_m2": 1.19, "k_mesh": [4, 4, 1], "largest_force_eV_per_angstrom": 0.058, "relaxation_settled": true, "thickest_mixed_layer_angstrom": 0.0, "contact_atoms": 72, "contact_atoms_over_3.6_angstrom_from_the_semiconductors": 48, "structure_from_the_learned_potential": {"lattice_angstrom": [[-7.693, 0.0, 0.0], [-3.846, -10.879, 0.0], [-1.582, -0.033, 38.737]], "species": ["Ga", "Ga", "Ga", "Ga", "Ga", "Ga", "Ga", "Ga", "Ti", "Ga", "Ti", "Ti", "Ga", "Ga", "Ti", "Ga", "Ti", "Ga", "Ti", "Ga", "Ga", "Ga", "Ga", "Ga", "Si", "Si", "Si", "Si", "Si", "Si", "Si", "Si", "Si", "Si", "Si", "Si", "Si", "Si", "Si", "Si", "Si", "Si", "Si", "Si", "Si", "Si", "Si", "Si", "Si", "Si", "Si", "Si", "Si", "Si", "Si", "Si", "Si", "Si", "Si", "Si", "Si", "Si", "Si", "Si", "Si", "Si", "Si", "Si", "Si", "Si", "Si", "Si", "Si", "Si", "Si", "Si", "Si", "Si", "Si", "Si", "Si", "Si", "Si", "Si", "Si", "Si", "Si", "Si", "Si", "Si", "Si", "Si", "Si", "Si", "Si", "Si", "Si", "Si", "Si", "Si", "Si", "Si", "Si", "Si", "Si", "Si", "Si", "Si", "Si", "Si", "Si", "Si", "Si", "Si", "Si", "Si", "Si", "Si", "Si", "Si", "Si", "Si", "Si", "Si", "Si", "Si", "Si", "Si", "Ga", "Ga", "Ga", "Ga", "Ga", "Ti", "Ga", "Ti", "Ga", "Ti", "Ga", "Ga", "Ti", "Ti", "Ga", "Ti", "Ga", "Ga", "Ga", "Ga", "Ga", "Ga", "Ga", "Ga", "Ga", "Ga", "Ga", "Ti", "Ti", "Ti", "Ga", "Ga", "Ga", "Ga", "Ga", "Ga", "Ga", "Ga", "Ga", "Ti", "Ti", "Ti", "Ga", "Ga", "Ga", "Ga", "Ga", "Ga"], "cartesian_positions_angstrom": [[-2.774, -0.523, -16.149], [-7.487, -8.739, -16.078], [-9.413, -10.516, -16.083], [-1.722, -3.318, -16.035], [-2.708, -7.82, -16.008], [-6.604, -4.158, -15.928], [-7.598, -1.414, -15.954], [-3.694, -5.101, -15.923], [-4.685, -2.375, -15.985], [-5.654, -6.876, -15.838], [-4.656, -9.596, -15.93], [-8.554, -5.956, -15.918], [-2.868, -2.259, -13.968], [-8.475, -7.835, -13.899], [-7.592, -10.542, -13.877], [-5.842, -1.157, -13.805], [-3.728, -6.94, -13.748], [-0.982, -0.456, -13.697], [-7.668, -3.102, -13.698], [-4.871, -4.201, -13.615], [-6.934, -5.747, -13.618], [-5.668, -8.803, -13.634], [-10.403, -9.54, -13.614], [-1.983, -4.935, -13.364], [-3.874, -1.32, -11.715], [-5.758, -2.822, -11.608], [-7.785, -1.467, -11.573], [-9.683, -8.049, -11.572], [-1.976, -2.891, -11.575], [-7.621, -6.791, -11.482], [-5.624, -7.997, -11.403], [-3.779, -6.527, -11.336], [-3.81, -0.012, -9.731], [-9.604, -9.553, -9.726], [-7.666, -0.053, -9.674], [-5.713, -9.553, -9.65], [-5.81, -4.043, -9.589], [-7.708, -5.422, -9.58], [-1.916, -4.062, -9.544], [-3.856, -5.318, -9.415], [-9.615, -8.194, -7.749], [-3.843, -1.316, -7.735], [-5.762, -8.193, -7.706], [-7.674, -1.333, -7.686], [-5.765, -2.684, -7.68], [-7.689, -6.829, -7.699], [-1.912, -2.662, -7.671], [-3.844, -6.83, -7.639], [-9.609, -9.513, -5.783], [-5.771, -9.522, -5.764], [-5.767, -4.08, -5.774], [-1.916, -4.074, -5.774], [-7.692, -5.449, -5.778], [-3.84, -5.437, -5.75], [-3.848, 0.004, -5.777], [0.005, 0.019, -5.763], [-7.693, -6.8, -3.846], [-3.846, -6.8, -3.846], [-3.846, -1.36, -3.846], [-7.693, -1.36, -3.846], [-5.77, -2.72, -3.846], [-1.923, -2.72, -3.846], [-5.77, -8.159, -3.846], [-9.616, -8.159, -3.846], [-5.77, -4.08, -1.923], [-1.923, -4.08, -1.923], [-5.77, -9.519, -1.923], [-9.616, -9.519, -1.923], [-3.846, 0.0, -1.923], [0.0, 0.0, -1.923], [-3.846, -5.44, -1.923], [-7.693, -5.44, -1.923], [-3.846, -1.36, 0.0], [-7.693, -1.36, 0.0], [-3.846, -6.8, 0.0], [-7.693, -6.8, 0.0], [-5.77, -8.159, 0.0], [-9.616, -8.159, 0.0], [-1.923, -2.72, 0.0], [-5.77, -2.72, 0.0], [-5.77, -9.519, 1.923], [-9.616, -9.519, 1.923], [-1.923, -4.08, 1.923], [-5.77, -4.08, 1.923], [-3.846, -5.44, 1.923], [-7.693, -5.44, 1.923], [0.0, 0.0, 1.923], [-3.846, 0.0, 1.923], [-3.846, -6.8, 3.846], [-7.693, -6.8, 3.846], [-7.693, -1.36, 3.846], [-3.846, -1.36, 3.846], [-1.923, -2.72, 3.846], [-5.77, -2.72, 3.846], [-9.616, -8.159, 3.846], [-5.77, -8.159, 3.846], [-1.925, -4.07, 5.778], [-5.776, -4.082, 5.751], [-9.622, -9.539, 5.763], [-5.769, -9.524, 5.777], [-0.007, -0.007, 5.783], [-3.845, 0.003, 5.765], [-7.701, -5.446, 5.774], [-3.849, -5.44, 5.774], [-5.77, -2.689, 7.64], [-7.705, -6.858, 7.669], [-3.851, -6.834, 7.68], [-1.926, -2.69, 7.698], [-9.636, -8.186, 7.685], [-3.854, -1.325, 7.709], [-5.773, -8.202, 7.733], [-7.693, -1.325, 7.749], [-5.757, -4.204, 9.413], [-7.698, -5.457, 9.538], [-1.905, -4.096, 9.578], [-3.802, -5.476, 9.59], [-7.752, -10.846, 9.653], [-9.645, -9.467, 9.671], [-3.861, -10.845, 9.724], [-5.808, -9.507, 9.728], [-5.844, -3.001, 11.338], [-3.998, -1.526, 11.408], [-1.996, -2.722, 11.473], [-7.633, -6.63, 11.567], [-7.626, -1.467, 11.572], [-9.514, -8.052, 11.567], [-3.852, -6.696, 11.609], [-5.734, -8.202, 11.71], [-7.617, -4.587, 13.363], [-10.739, -10.852, 13.611], [-3.935, -0.724, 13.639], [-2.662, -3.78, 13.605], [-4.737, -5.307, 13.614], [-9.636, -6.412, 13.692], [-8.627, -9.068, 13.684], [-5.882, -2.578, 13.744], [-3.761, -8.365, 13.811], [-5.865, -9.854, 13.875], [-1.132, -1.676, 13.895], [-6.743, -7.261, 13.962], [-8.751, -3.557, 15.91], [-8.805, -10.796, 15.926], [-3.949, -2.648, 15.823], [-4.927, -7.137, 15.978], [-9.698, -8.102, 15.948], [-5.913, -4.418, 15.922], [-2.989, -5.374, 15.939], [-6.885, -1.712, 16.019], [-7.882, -6.197, 16.026], [-4.039, -9.882, 16.077], [-2.12, -0.78, 16.075], [-6.827, -9.001, 16.152], [-5.01, -1.684, 18.162], [-5.052, -8.856, 18.292], [-8.891, -5.254, 18.242], [-7.978, -7.954, 18.274], [-4.087, -4.368, 18.198], [-0.274, -0.724, 18.274], [-2.142, -2.591, 18.216], [-9.853, -9.82, 18.227], [-6.029, -6.155, 18.25], [-7.02, -10.71, 18.286], [-3.146, -7.069, 18.227], [-6.985, -3.449, 18.247], [-8.014, -9.716, 20.447], [-4.199, -6.1, 20.486], [-8.043, -2.48, 20.504], [-7.111, -5.177, 20.535], [-3.221, -1.592, 20.456], [-3.23, -8.821, 20.461], [-5.175, -10.62, 20.519], [-9.039, -6.968, 20.527], [-5.152, -3.408, 20.497], [-6.173, -7.864, 20.566], [-2.295, -4.293, 20.49], [-6.135, -0.695, 20.436]]}, "structure_relaxed_in_r2scan": {"lattice_angstrom": [[-7.693, 0.0, 0.0], [-3.846, -10.879, 0.0], [-1.505, -0.08, 38.759]], "species": ["Ga", "Ga", "Ga", "Ga", "Ga", "Ga", "Ga", "Ga", "Ti", "Ga", "Ti", "Ti", "Ga", "Ga", "Ti", "Ga", "Ti", "Ga", "Ti", "Ga", "Ga", "Ga", "Ga", "Ga", "Si", "Si", "Si", "Si", "Si", "Si", "Si", "Si", "Si", "Si", "Si", "Si", "Si", "Si", "Si", "Si", "Si", "Si", "Si", "Si", "Si", "Si", "Si", "Si", "Si", "Si", "Si", "Si", "Si", "Si", "Si", "Si", "Si", "Si", "Si", "Si", "Si", "Si", "Si", "Si", "Si", "Si", "Si", "Si", "Si", "Si", "Si", "Si", "Si", "Si", "Si", "Si", "Si", "Si", "Si", "Si", "Si", "Si", "Si", "Si", "Si", "Si", "Si", "Si", "Si", "Si", "Si", "Si", "Si", "Si", "Si", "Si", "Si", "Si", "Si", "Si", "Si", "Si", "Si", "Si", "Si", "Si", "Si", "Si", "Si", "Si", "Si", "Si", "Si", "Si", "Si", "Si", "Si", "Si", "Si", "Si", "Si", "Si", "Si", "Si", "Si", "Si", "Si", "Si", "Ga", "Ga", "Ga", "Ga", "Ga", "Ti", "Ga", "Ti", "Ga", "Ti", "Ga", "Ga", "Ti", "Ti", "Ga", "Ti", "Ga", "Ga", "Ga", "Ga", "Ga", "Ga", "Ga", "Ga", "Ga", "Ga", "Ga", "Ti", "Ti", "Ti", "Ga", "Ga", "Ga", "Ga", "Ga", "Ga", "Ga", "Ga", "Ga", "Ti", "Ti", "Ti", "Ga", "Ga", "Ga", "Ga", "Ga", "Ga"], "cartesian_positions_angstrom": [[-2.761, -0.521, -16.136], [-7.516, -8.744, -16.124], [-9.457, -10.518, -16.115], [-1.761, -3.323, -16.054], [-2.69, -7.856, -15.976], [-6.637, -4.144, -15.939], [-7.629, -1.4, -15.966], [-3.715, -5.123, -15.968], [-4.711, -2.349, -15.993], [-5.689, -6.888, -15.848], [-4.664, -9.598, -15.959], [-8.593, -5.954, -15.912], [-2.888, -2.247, -14.012], [-8.461, -7.838, -13.937], [-7.638, -10.54, -13.859], [-5.869, -1.154, -13.822], [-3.75, -6.916, -13.738], [-1.04, -0.431, -13.705], [-7.698, -3.08, -13.714], [-4.922, -4.204, -13.65], [-7.0, -5.72, -13.6], [-5.691, -8.81, -13.629], [-10.441, -9.526, -13.656], [-2.006, -4.904, -13.387], [-3.865, -1.34, -11.717], [-5.731, -2.85, -11.62], [-7.798, -1.51, -11.566], [-9.65, -8.04, -11.575], [-1.978, -2.92, -11.552], [-7.591, -6.782, -11.46], [-5.6, -7.976, -11.388], [-3.745, -6.516, -11.326], [-3.795, -0.01, -9.738], [-9.59, -9.548, -9.744], [-7.642, -0.069, -9.684], [-5.683, -9.561, -9.669], [-5.8, -4.04, -9.586], [-7.696, -5.423, -9.562], [-1.904, -4.066, -9.523], [-3.846, -5.324, -9.404], [-9.606, -8.2, -7.758], [-3.832, -1.314, -7.738], [-5.753, -8.21, -7.713], [-7.66, -1.334, -7.688], [-5.751, -2.686, -7.679], [-7.68, -6.837, -7.697], [-1.9, -2.659, -7.667], [-3.84, -6.842, -7.642], [-9.604, -9.51, -5.786], [-5.768, -9.524, -5.766], [-5.76, -4.08, -5.776], [-1.912, -4.074, -5.776], [-7.685, -5.453, -5.78], [-3.835, -5.444, -5.754], [-3.843, 0.001, -5.78], [0.013, 0.019, -5.765], [-7.693, -6.8, -3.846], [-3.846, -6.8, -3.846], [-3.846, -1.36, -3.846], [-7.693, -1.36, -3.846], [-5.77, -2.72, -3.846], [-1.923, -2.72, -3.846], [-5.77, -8.159, -3.846], [-9.616, -8.159, -3.846], [-5.77, -4.08, -1.923], [-1.923, -4.08, -1.923], [-5.77, -9.519, -1.923], [-9.616, -9.519, -1.923], [-3.846, 0.0, -1.923], [0.0, 0.0, -1.923], [-3.846, -5.44, -1.923], [-7.693, -5.44, -1.923], [-3.846, -1.36, 0.0], [-7.693, -1.36, 0.0], [-3.846, -6.8, 0.0], [-7.693, -6.8, 0.0], [-5.77, -8.159, 0.0], [-9.616, -8.159, 0.0], [-1.923, -2.72, 0.0], [-5.77, -2.72, 0.0], [-5.77, -9.519, 1.923], [-9.616, -9.519, 1.923], [-1.923, -4.08, 1.923], [-5.77, -4.08, 1.923], [-3.846, -5.44, 1.923], [-7.693, -5.44, 1.923], [0.0, 0.0, 1.923], [-3.846, 0.0, 1.923], [-3.846, -6.8, 3.846], [-7.693, -6.8, 3.846], [-7.693, -1.36, 3.846], [-3.846, -1.36, 3.846], [-1.923, -2.72, 3.846], [-5.77, -2.72, 3.846], [-9.616, -8.159, 3.846], [-5.77, -8.159, 3.846], [-1.931, -4.066, 5.779], [-5.782, -4.074, 5.754], [-9.629, -9.538, 5.765], [-5.773, -9.52, 5.779], [-0.012, -0.009, 5.785], [-3.849, 0.006, 5.764], [-7.704, -5.444, 5.774], [-3.856, -5.438, 5.775], [-5.776, -2.674, 7.64], [-7.717, -6.859, 7.664], [-3.866, -6.832, 7.677], [-1.937, -2.679, 7.694], [-9.65, -8.183, 7.686], [-3.863, -1.307, 7.712], [-5.785, -8.204, 7.736], [-7.704, -1.317, 7.757], [-5.77, -4.194, 9.4], [-7.713, -5.449, 9.518], [-1.921, -4.093, 9.557], [-3.816, -5.477, 9.584], [-7.781, -10.836, 9.668], [-9.668, -9.449, 9.68], [-3.874, -10.848, 9.742], [-5.824, -9.508, 9.736], [-5.875, -3.003, 11.323], [-4.02, -1.542, 11.385], [-2.027, -2.733, 11.454], [-7.64, -6.595, 11.546], [-7.661, -1.474, 11.574], [-9.512, -8.006, 11.561], [-3.886, -6.667, 11.616], [-5.753, -8.174, 11.712], [-7.613, -4.607, 13.382], [-10.718, -10.86, 13.652], [-3.925, -0.708, 13.628], [-2.619, -3.791, 13.593], [-4.699, -5.307, 13.643], [-9.618, -6.431, 13.708], [-8.582, -9.081, 13.697], [-5.872, -2.593, 13.731], [-3.754, -8.357, 13.818], [-5.831, -9.849, 13.853], [-1.159, -1.671, 13.931], [-6.734, -7.262, 14.004], [-8.726, -3.552, 15.906], [-8.81, -10.786, 15.951], [-3.936, -2.62, 15.841], [-4.917, -7.158, 15.987], [-9.687, -8.107, 15.958], [-5.91, -4.383, 15.961], [-2.99, -5.363, 15.931], [-6.936, -1.651, 15.969], [-7.865, -6.184, 16.045], [-4.018, -9.868, 16.109], [-2.109, -0.762, 16.117], [-6.867, -8.986, 16.128], [-5.003, -1.692, 18.161], [-5.04, -8.866, 18.297], [-8.87, -5.271, 18.258], [-7.944, -7.97, 18.294], [-4.07, -4.378, 18.206], [-0.246, -0.736, 18.272], [-2.118, -2.606, 18.224], [-9.824, -9.838, 18.244], [-5.988, -6.186, 18.268], [-6.992, -10.714, 18.299], [-3.109, -7.096, 18.23], [-6.965, -3.456, 18.272], [-8.004, -9.746, 20.447], [-4.183, -6.123, 20.475], [-8.037, -2.484, 20.519], [-7.071, -5.203, 20.541], [-3.196, -1.611, 20.455], [-3.203, -8.845, 20.479], [-5.174, -10.612, 20.498], [-9.033, -6.967, 20.519], [-5.162, -3.385, 20.474], [-6.142, -7.887, 20.588], [-2.275, -4.309, 20.488], [-6.106, -0.712, 20.453]]}}], "notes_on_the_results": {"notes": ["the search could add or remove atoms at the chemical potentials given, as if from a reservoir, and the interface energy includes what that gained; had the two crystals been their only source, with pure elements left over, the same cells would give 1.20 J/m², or less if those elements reacted in turn"]}, "run_times": ["structure search with the learned potential PET-MAD, 5 runs (176 to 199 atoms): 652 to 1,337 s each on 16 vCPUs (AMD EPYC, Intel Xeon).", "r²SCAN relaxation in our DFT code, 4 runs (176 to 199 atoms): 113 to 420 s each on 16 vCPUs (AMD EPYC).", "r²SCAN single point in our DFT code (176 atoms): 732 s on 16 vCPUs (AMD EPYC).", "r²SCAN single point in our DFT code, 2 runs (188 to 199 atoms): 116 to 133 s each on 60 vCPUs (AMD EPYC, Intel Xeon).", "r²SCAN single point in our DFT code (176 atoms): 674 s on 16 vCPUs (Intel Xeon)."]}